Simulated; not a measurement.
{"property": "adsorption energy", "adsorbate": "SiCl2", "adsorbate_name": "silicon dichloride", "adsorbate_formula": "Cl2Si", "surface": "bare NiAl(110)", "series": ["Adsorption of SiCl2 on bare silicides and aluminides, changing the compound"], "definition": "The energy of the slab with one adsorbate, less those of the relaxed clean slab and the free adsorbate, so that a negative one means binding. It has no zero-point, thermal or spin–orbit term.", "method": "Plane-wave PAW DFT, with a dipole correction and Gaussian smearing of 0.2 eV, extrapolated to none. r²SCAN+rVV10 relaxed the slabs at a cutoff of 570 eV with a shifted 2×2 mesh, and their energies are single points with a Γ-centred 3×3 mesh. rev-vdW-DF2 and vdW-DF2 each relaxed the lowest structure and its references again, with no search of its own (so a looser form may be lower in it) and with the slab scaled to its own lattice, at 510 eV (570 for vdW-DF2). The free adsorbate is in a box, at Γ with 0.01 eV of smearing. The DFT code's cutoffs are the middle of a smooth edge, and its single points have its search for lower electronic states. The slab's runs have no spin.", "slab": "The slab was cut from the bulk crystal, with 4 atomic layers. The lowest 2 are held at the bulk's places. Its cell has 32 Ni and 32 Al, and one adsorbate on one side, which is 1.08 per nm².", "search": "The learned potential PET-MAD with D3 and another learned potential proposed poses from 208 starts and 24 further moves. DFT took a few steps in 10 trials, and went on to relax 3. The search was for the whole molecule, and didn't look for its reactions, whose products may lie much lower. Starts were put in contact, so a barrier may lie between the gas and a structure here.", "known_errors": "Against 21 measured energies of atoms, CH₃, CO and NO on late transition metals, most at a higher coverage than ours, r²SCAN+rVV10 failed our check. It missed them by 0.55 eV on average (23% of their mean), always binding too strongly, and changes between like cases by 0.14 eV (38%). The other methods' errors in the energies were 20% in rev-vdW-DF2, 8% in vdW-DF2 and 8% in RPBE. For CO and NO alone r²SCAN+rVV10's error was 51%, and it put CO on another site on 4 of 5 metals where it is measured on top. None of those adsorbates had Cl or Si. Against the RPA on its own structures, on Cu, Ru, Mo and TiN, r²SCAN+rVV10 bound molecules more strongly by 0.42 eV on average (44%, in 38 cases), and atoms and radicals by 0.45 eV (12%, in 17). rev-vdW-DF2 did so by 21% and 13%. In 70 random cases, two searches that were at least as thorough as this one differed by over 0.05 eV in five (by up to 1.2 eV, or about 50%), and in a sixth only one of them found a minimum with the molecule whole. So a lower structure is missed in a few per cent or more. In 25 cases, 1.3 to 2 times the area moved the energy by 0.02 eV on average (1%), and 0.19 at most. On ten metallic faces two more held layers moved CO's and O's energies by 0.06 eV on average (2%), and by 0.13 at most.", "adsorption_energy_eV": {"r²SCAN+rVV10": -2.72, "rev-vdW-DF2": -2.27, "vdW-DF2": -1.32}, "agreement": "The 3 functionals agree on the sign. They span 1.40 eV, or 51% of r²SCAN+rVV10's value.", "in_r²SCAN+rVV10": {"geometry": {"about": "A bond here is a distance within 0.4 Å of the sum of two covalent radii, or 0.3 Å with H.", "binding": "Its Si is bonded to 2 Ni of the surface.", "bonds_to_the_surface": {"adsorbate Si (which had bonds to 2 Cl) to surface Ni": {"ang": [2.24, 2.24], "bond_index_ICOBI": [0.41, 0.41]}}, "height_of_its_lowest_Si_over_the_outermost_Al_and_Ni_ang": 1.8, "its_most_changed_bonds_free_and_adsorbed_ang": {"Si–Cl": [[2.08, 2.091], [2.079, 2.09]]}, "angles_free_and_adsorbed_deg": {"at its bonded Si": [[101.5], [100.6]]}, "largest_move_in_the_slab_but_for_H_ang": {"Ni": 0.14}, "shortest_distance_to_its_periodic_images_ang": 7.45}, "parts_of_the_energy_eV": {"straining_the_slab": 0.2, "straining_the_adsorbate": 0.0, "joining_the_two_in_those_shapes": -2.92}, "rVV10's_term_within_the_whole_eV": -0.32, "bader_charges_e": {"net_on_the_adsorbate's_atoms": -0.13, "at_its_closest_bonds_before_and_after": {"adsorbate Si (which had bonds to 2 Cl)": [1.51, 1.41], "surface Ni": [-1.81, -1.66]}}, "dipole_of_the_free_adsorbate_debye": 0.78, "work_function_clean_and_covered_eV": [4.87, 5.07], "d_band_centre_of_the_clean_site_from_the_fermi_level_eV": {"Ni": -1.65}, "vibrations": {"about": "Harmonic and unscaled. The slab is fixed but for atoms bonded to the adsorbate (unless 6.5 or more times as heavy as their partner), so some modes are partly the slab's. The zero-point change is with all of it fixed. The adsorbed list has only modes with over 12% of their kinetic energy on the adsorbate. Modes against the surface are rough, and those under 100 cm⁻¹ aren't listed.", "free_per_cm": [509, 504, 197], "adsorbed_per_cm": [524, 498, 285, 249, 195, 186, 185, 138, 124, 110], "change_of_zero_point_energy_on_adsorption_eV": 0.04}, "structure": {"about": "In Å, from the slab's nearest atom, with z along the outward normal.", "cell_ang": [[11.43, 0.0, 0.0], [-5.715, 8.082, 0.0], [0.0, 0.0, 27.0]], "adsorbate": ["Si 1.35 0.00 1.79", "Cl 1.31 -1.61 3.13", "Cl 1.38 1.61 3.13"], "nearest_atoms_of_the_slab": ["Ni 0.00 0.00 0.00", "Ni 2.69 -0.01 0.00", "Al 1.34 2.13 0.03", "Al 1.35 -2.14 0.03", "Al 1.35 0.00 -2.03", "Al -1.50 2.01 0.10", "Al 4.19 -2.01 0.10", "Al -1.50 -2.01 0.09", "Al 4.19 2.00 0.09", "Ni 2.81 4.06 -0.12"]}}, "as_the_other_functionals_relaxed_it": {"rev-vdW-DF2": {"lattice_longer_by_percent": 0.8, "bond_from_its_Si_to_Ni_ang": 2.26}, "vdW-DF2": {"lattice_longer_by_percent": 2.8, "bond_from_its_Si_to_Ni_ang": 2.31}}, "orbital_levels_from_the_vacuum_eV": {"about": "An empty level within 1.2 eV of the vacuum is left out.", "r²SCAN+rVV10": {"free_adsorbate": {"highest_filled": -6.88, "lowest_empty": -3.58}}}, "runs_below": "They are those on the slab with its adsorbate, and any that ran out of memory. The references' had like inputs, and are left out with their warnings. The first steps were stopped after six on purpose, which the DFT code can call a failure.", "run_times": ["relaxations with a learned potential, and not DFT (67 atoms): 27 s on one shared H100.", "search for poses with the learned potential PET-MAD-S 1.6.0 and D3 (67 atoms): 493 s on 16 vCPUs (AMD EPYC).", "r²SCAN+rVV10 first steps from several poses in the DFT code, 3 runs (67 atoms): 192 to 1,108 s each on 8 vCPUs (AMD EPYC, Intel Xeon).", "r²SCAN+rVV10 relaxation, 2 runs (67 atoms): 146 to 210 s each on 8 vCPUs (AMD EPYC).", "r²SCAN+rVV10 forces at displaced structures, for vibrations, in the DFT code (67 atoms): 1,197 s on 8 vCPUs (AMD EPYC).", "r²SCAN+rVV10 single point (67 atoms): 1,041 s on 8 vCPUs (Intel Xeon).", "rev-vdW-DF2 relaxation (67 atoms): 106 s on 8 vCPUs (Intel Xeon).", "rev-vdW-DF2 single point (67 atoms): 110 s on 8 vCPUs (Intel Xeon).", "vdW-DF2 relaxation (67 atoms): 89 s on 8 vCPUs (AMD EPYC).", "vdW-DF2 single point (67 atoms): 115 s on 8 vCPUs (Intel Xeon)."]}